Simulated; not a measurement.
{"formula": "NbPd6Au5", "space_group": "Cmmm", "property": "optical response and colour of a metal", "method": {"name": "r²SCAN", "program": "dft", "known_error": "In our tests on 21 metals, its reflectance near 633 nm missed the measured one by 4 percentage points in the median, but by 19 to 28 in copper, TiN and AuAl₂, and in an earlier test by 38 in VN."}, "notes": ["The spectrum is that of independent particles, without local fields or spin–orbit coupling. The free electrons' damping isn't calculated, but taken as 0.1 eV. The transitions between bands are smeared by 0.1 eV, and their lifetimes, which would smooth peaks and dips, are left out.", "A reflectance is a flat surface's at normal incidence, and the colour is that of its mirror reflection in daylight. They and ε are means over polarisations. The film is free-standing and has that mean ε, and the sunlight is AM1.5G. The sphere is far smaller than the wavelength, and a value for a range is a mean over photon energy.", "r²SCAN puts the filled d bands of Au too high, so any transitions from them begin too low, in a true metal by some tenths of an eV.", "The lowest plasmon is taken as the first energy at which ε₁ rises through zero with an ε₂ under 2, or under 5 if that zero is sharp. The strongest peak of energy loss can lie far higher. Over 8 eV ε₁ often grazes zero, so the plasmon can be many eV wide, and another zero could have counted. Its energy hasn't been tested against measurement."], "structure": {"cell": {"a": 4.059, "b": 12.223, "c": 7.783}, "sites": [["Nb", "2a", 0, 0, 0], ["Pd", "4l", 0, 0.5, 0.2377], ["Pd", "8n", 0, 0.1622, 0.2444], ["Au", "2d", 0, 0, 0.5], ["Au", "4i", 0, 0.334, 0], ["Au", "4j", 0, 0.334, 0.5]], "relaxed_in": "r²SCAN", "starting_structure": "a calculated one from the Alexandria database"}, "values": {"unscreened_plasma_energy_of_free_electrons_eV": 3.93, "least_unscreened_plasma_energy_over_polarisations_eV": 3.6, "polarisation_of_plasmon_and_onset": "along a", "lowest_plasmon_eV": 23.5, "interband_onset_eV": null, "reflectance_percent": {"450 nm": 62, "550 nm": 67, "633 nm": 68, "650 nm": 68}, "permittivity_at_633_nm": {"ε1": -11, "ε2": 35}, "interband_ε2": {"0.5 eV": 66, "0.75 eV": 47, "1 eV": 44, "1.25 eV": 42, "1.5 eV": 42, "2 eV": 33, "3 eV": 15, "5 eV": 5.6}, "plasmonic_quality_−ε1/ε2_at_633_nm": 0.3, "colour_CIELAB": {"L*": 85, "a*": 0, "b*": 4, "C*": 4}, "sunlight_absorbed_by_an_opaque_piece_percent": 35, "daylight_through_a_10_nm_film_percent": 15, "width_of_hyperbolic_range_eV": 0.0, "absorption_of_a_small_sphere_in_water_um2_per_um3": {"400 to 700 nm": 12, "700 to 1350 nm": 3.3}, "mean_interband_ε2_from_800_to_2500_nm": 45}, "ground_state": {"method": "r²SCAN", "program": "dft", "energy_above_hull_meV_per_atom": 0, "magnetic_order": "none"}, "notes_on_the_results": {"notes": ["The free electrons' plasma energy is 3.93 eV (4.5 along a, 3.6 along b and 3.6 along c). The plasmon is given for light polarised along a, where the crystal conducts best. That polarisation's ε₁ first rises through zero at 0.81 eV, but with an ε₂ of 35 that is too damped to count as a plasmon. The lowest zero that is sharp, or has little loss, is the plasmon at 23.50 eV.", "For light polarised along a, the ε₂ of the transitions between bands is already over 1 at 0.3 eV, the lowest energy that is looked at, so no onset is given. A clear window, in which it stays under 1 just above the plasmon, is looked for only where the plasmon lies under 5 eV.", "At 633 nm, depending on the polarisation, it reflects 67% along a, 68% along b and 69% along c, a contrast of 2 points.", "The absorption of a small sphere of it in water has no strong, clear peak between 0.5 and 5 eV, but rises to 92 μm² per μm³ by 5 eV. The sphere's plasmon needs ε₁ near −3.5 and a small ε₂.", "From 1.44 eV to 1.76 eV, ε₁ is negative for one polarisation and positive for another, and that is the widest of several such stretches. But to count as hyperbolic it has to be larger in size than ε₂ in both, and no such range is 0.05 eV wide. Within that stretch it comes nearest at 1.69 eV, where ε is −3.4 + 39i along a, −4.8 + 39i along b and 6.4 + 46i along c."]}, "run_times": {"this_property": ["r²SCAN single point with independent-particle optics (12 atoms, 324 k-points, 204 bands, k·p interpolation between the k-points): 3.6 min on 4 vCPUs (AMD EPYC)."]}}